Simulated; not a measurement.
{"formula": "ZnGa2Se2S2", "space_group": "C2", "property": "band gap under pressure", "method": {"name": "r²SCAN, from cells of slightly less and more volume with the shape and atoms relaxed, at 0 K", "program": "dft", "known_error": "In our tests of r²SCAN on nine mostly stiff crystals without moments, the gap's dE/d ln V was on average 1.0 eV from the measured one and its dE/dP 7 meV per GPa, though a soft crystal's error per GPa can be many times that."}, "notes": ["The remaining notes are on the crystal's structure and ground state.", "The gap in r²SCAN is typically 20 to 30% too narrow, by our tests."], "structure": {"cell": {"a": 7.623, "b": 10.638, "c": 5.431, "beta": 134.11}, "sites": [["Zn", "2a", 0, 0, 0], ["Ga", "2a", 0, 0.4975, 0], ["Ga", "2b", 0, 0.7401, 0.5], ["Se", "4c", 0.2324, 0.3619, 0.4951], ["S", "4c", 0.2434, 0.6241, -0.0026]], "relaxed_in": "r²SCAN", "starting_structure": "a calculated one from the Open Quantum Materials Database"}, "values": {"gap_slope_with_pressure_meV_per_GPa": 75.6, "gap_slope_with_log_volume_eV": -3.62, "least_direct_gap_slope_with_log_volume_eV": -3.62, "hydrostatic_bulk_modulus_GPa": 47.8}, "ground_state": {"method": "r²SCAN", "program": "dft", "energy_above_hull_meV_per_atom": 6, "band_gap_eV": 2.33, "magnetic_order": "none"}, "notes_on_the_results": {"notes": ["With 2% less and more volume (steps of 0.02 in ln V), and the shape and atoms relaxed, the pressure changes by +1.00 and −0.91 GPa, which is a bulk modulus of 47.8 GPa. Each 1% of volume changes a by 0.31%, b by 0.29% and c by 0.35%, and the angles too.", "The r²SCAN gap changes by +71 meV when squeezed and by −74 meV when stretched, so dE/d ln V is −3.62 eV and dE/dP is 75.6 meV per GPa.", "The gap stays direct, so the least direct gap has nearly the same slope."]}, "run_times": {"this_property": ["r²SCAN relaxation in a fixed cell, 9 runs (7 atoms, 245 k-points): from 9 s (2 steps) to 51 s (5 steps) on 16 vCPUs, summing to 3.0 min.", "r²SCAN single point with band energies, 3 runs (7 atoms, bands at 44 k-points): from 13 s (60 k-points) to 16 s (75 k-points) on 4 vCPUs (AMD EPYC), summing to 44 s.", "Together these used 51 vCPU-minutes."]}}